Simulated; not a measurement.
{"series": "on bare α-Al₂O₃(0001): MCl₃ dissociates at its bond to Cl", "what_changes": "the central atom M", "about": "These values are gathered from the members' own records, and the series may have further members that aren't given here. A pair of members is compared in the methods that have both. The methods disagree on it if two put it in opposite orders, each by more than any stated margin, and it's otherwise too close to tell if one is within that margin. Signs are counted likewise. A percentage is null where the mean size is within the margin. Agreement between methods doesn't show that they're right.", "quantities": [{"quantity": "the adsorption energy, in eV", "methods_and_checks": ["Plane-wave PAW DFT on slabs in the DFT code, with no zero-point terms. A learned potential proposed the structures, r²SCAN+rVV10 converged them, and any other method is a single point on those. This sort of step missed our check against measurements. Against 2 measured activation energies of water's and methanol's sticking on Si(001), with zero-point terms added, r²SCAN+rVV10 was off by 0.45 eV on average (123% of their mean size), and too low in each. On the same structures the error was 0.27 eV (74%) in HSE06-D3(BJ), 0.33 eV (92%) in rev-vdW-DF2, 0.15 eV (40%) in RPBE. An apparent activation energy of sticking is only a rough measure of the saddle's energy from the gas. No precursor was checked. RPBE has no dispersion term, so can put a state that dispersion binds, as it does a large adsorbed molecule, far too high. The methods' agreement is therefore also counted without it."], "members": [{"member": "Al (monomer)", "r²SCAN+rVV10": -5.7, "HSE06-D3(BJ)": -5.88, "rev-vdW-DF2": -5.29, "RPBE": -4.11, "ωB97M-V": -5.67}, {"member": "B", "note": "Its own record lists a doubt. In its adsorbed state a bond of the surface's own has already changed.", "r²SCAN+rVV10": -2.08, "HSE06-D3(BJ)": -2.13, "rev-vdW-DF2": -1.94, "RPBE": -0.97, "ωB97M-V": -2.09}], "agreement": {"margin": 0.03, "all methods but RPBE": {"on_each_member's_sign": {"agree": 2, "disagree": 0}, "on_each_pair's_order": {"agree": 1, "disagree": 0}}, "all methods": {"on_each_member's_sign": {"agree": 2, "disagree": 0}, "on_each_pair's_order": {"agree": 1, "disagree": 0}}, "HSE06-D3(BJ) against r²SCAN+rVV10": {"on_each_member's_sign": {"agree": 2, "disagree": 0}, "on_each_pair's_order": {"agree": 1, "disagree": 0}, "mean_difference": -0.115, "mean_absolute_difference_as_percent_of_the_mean_size": 3.0, "mean_absolute_difference_in_changes_between_members_as_percent_of_their_mean_size": 3.6}, "rev-vdW-DF2 against r²SCAN+rVV10": {"on_each_member's_sign": {"agree": 2, "disagree": 0}, "on_each_pair's_order": {"agree": 1, "disagree": 0}, "mean_difference": 0.275, "mean_absolute_difference_as_percent_of_the_mean_size": 7.1, "mean_absolute_difference_in_changes_between_members_as_percent_of_their_mean_size": 7.5}, "ωB97M-V against r²SCAN+rVV10": {"on_each_member's_sign": {"agree": 2, "disagree": 0}, "on_each_pair's_order": {"agree": 1, "disagree": 0}, "mean_difference": 0.01, "mean_absolute_difference_as_percent_of_the_mean_size": 0.5, "mean_absolute_difference_in_changes_between_members_as_percent_of_their_mean_size": 1.1}, "RPBE against r²SCAN+rVV10": {"on_each_member's_sign": {"agree": 2, "disagree": 0}, "on_each_pair's_order": {"agree": 1, "disagree": 0}, "mean_difference": 1.35, "mean_absolute_difference_as_percent_of_the_mean_size": 34.7, "mean_absolute_difference_in_changes_between_members_as_percent_of_their_mean_size": 13.3}}}]}